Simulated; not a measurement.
{"formula": "CaBiInBr6", "space_group": "P-31c", "property": "electric field gradients and quadrupole couplings", "method": {"name": "r²SCAN+rVV10", "program": "dft", "known_error": "In our tests on 74 crystals, 83 quadrupole couplings of various elements lay typically 10% from the measured ones, and within 25% four times in five, though small ones can be far off."}, "notes": ["The gradients are for atoms at rest. Vzz is the tensor's principal value of largest size. A coupling is the size of eQVzz/h, for the isotope's tabulated quadrupole moment Q (Stone, IAEA, INDC(NDS)-0833, 2021, and for Bi arXiv:2503.19488). The gradients are calculated with harder PAW data than usual, which can change the gradients at elements other than Bi by about a tenth.", "Spin–orbit coupling is left out, which can move the gradients at and beside Bi and In. In our tests it moved some heavy elements' by next to nothing, and Bi's in Bi₂Se₃ by over half.", "The remaining notes are on the crystal's structure and ground state.", "Without spin–orbit coupling, the gap in r²SCAN+rVV10 of a compound of Pb, Bi or Po can be far wider than the real one, as it is in PbTe and Bi₂Te₃.", "With spin–orbit coupling a gap in r²SCAN+rVV10 is usually too narrow, so it needn't be nearer the real one than the gap without."], "structure": {"cell": {"a": 7.396, "c": 13.689}, "sites": [["Ca", "2c", "1/3", "2/3", 0.25], ["Bi", "2d", "2/3", "1/3", 0.25], ["In", "2b", 0, 0, 0], ["Br", "12i", 0.0019, 0.3664, 0.629]], "relaxed_in": "r²SCAN+rVV10", "starting_structure": "a calculated one from the Alexandria database"}, "values": {"sites": {"Ca": {"Vzz_1e21_V_per_m2": 0.138, "asymmetry": 0.0, "isotope": "43Ca", "quadrupole_coupling_size_MHz": 0.136, "highest_NQR_line_MHz": 0.029}, "Bi": {"Vzz_1e21_V_per_m2": 0.96, "asymmetry": 0.0, "Vzz_axis": "along c", "isotope": "209Bi", "quadrupole_coupling_size_MHz": 9.76, "highest_NQR_line_MHz": 1.63}, "In": {"Vzz_1e21_V_per_m2": 0.24, "asymmetry": 0.0, "isotope": "115In", "quadrupole_coupling_size_MHz": 4.52, "highest_NQR_line_MHz": 0.754}, "Br": {"Vzz_1e21_V_per_m2": 19.9, "asymmetry": 0.61, "isotope": "79Br", "quadrupole_coupling_size_MHz": 149, "highest_NQR_line_MHz": 78.8}}}, "ground_state": {"method": "r²SCAN+rVV10", "program": "dft", "energy_above_hull_meV_per_atom": 57, "magnetic_order": "none"}, "notes_on_the_results": {"notes": ["By Löwdin's projections, Bi's p orbital along the axis of Vzz holds 0.66 electrons, and the two across it 0.67 each on average. These counts move charge from anions to cations, so they compare only between sites with like neighbours, and to about 0.03 electron. In our tests an imbalance of under 0.2 electron followed the gradient poorly."]}, "run_times": {"this_property": ["r²SCAN+rVV10 single point with electric field gradients (18 atoms, 75 k-points, 800 eV cutoff): 24 s on 16 vCPUs (AMD EPYC).", "r²SCAN+rVV10 single point (18 atoms, 75 k-points): 23 s on 16 vCPUs (Intel Xeon).", "Together these used 13 vCPU-minutes."]}}